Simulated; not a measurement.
{"formula": "Sr3As", "space_group": "R-3m", "property": "plasma frequency and Fermi velocity", "method": {"name": "r²SCAN+rVV10", "program": "The DFT code and BoltzTraP2 26.3.1", "known_error": "In our tests on 28 metals, its plasma frequencies missed the measured ones by 13% in the median and were mostly too high, most of all in the magnets Fe and FeSn, at 1.7 and 2.6 times the measured."}, "notes": ["BoltzTraP2 interpolated the bands from 6860 irreducible k-points. The sums over the Fermi surface are at 300 K, without spin–orbit coupling. The plasma frequency is Drude's, unscreened. All electrons are taken to have one mean free path λ, which isn't calculated. Correlations that make electrons heavier are left out.", "These are the figures of the magnetic order that is given, and can change much with that order."], "caution": "The crystal's structure or ground state is in some doubt; see the notes after the results.", "structure": {"cell": {"a": 4.509, "c": 32.516}, "sites": [["Sr", "3a", 0, 0, 0], ["Sr", "6c", 0, 0, 0.2159], ["As", "3b", 0, 0, 0.5]], "relaxed_in": "r²SCAN+rVV10", "starting_structure": "a calculated one from the Alexandria database"}, "values": {"plasma_frequency_eV": 1.89, "rms_fermi_velocity_1e5_m_per_s": 3.69, "resistivity_times_mean_free_path_1e-16_ohm_m2": 53.1, "lowest_plasma_frequency_eV": 1.2, "highest_plasma_frequency_eV": 2.15, "resistivity_times_mean_free_path_along_best_axis_1e-16_ohm_m2": 40.9, "resistivity_times_mean_free_path_along_worst_axis_1e-16_ohm_m2": 132, "spin_polarisation_of_current_percent": -31}, "ground_state": {"method": "r²SCAN+rVV10", "program": "dft", "energy_above_hull_meV_per_atom": 108, "magnetic_order": "ferromagnetic", "kind_of_order_is_decided_in_this_method": false}, "notes_on_the_results": {"notes": ["The plasma frequency is 2.15 eV in the ab plane and 1.20 along c, with a root mean square of 1.89.", "The resistivity times λ is 40.9 × 10⁻¹⁶ Ω m² in the ab plane and 132 along c, with a harmonic mean of 53.1.", "The mean plasma frequency is 1.11 eV for the majority spin and 1.53 eV for the minority spin, which add in squares. In these sums the two spins have 0.18 and 0.29 states per eV and atom, with root-mean-square velocities of 3.48 and 3.82 × 10⁵ m/s. With one relaxation time, the current's spin polarisation is 31%, in favour of the minority spin.", "The remaining notes are on the crystal's structure and ground state.", "The magnetic order is undecided, since no order with opposed spins was tried. DFT often gives a metal weak moments that the real one lacks, so this one's may not be real."]}, "run_times": {"this_property": ["r²SCAN+rVV10 single point with band energies, 15 runs (4 atoms, 1,250 k-points, spin-polarised): from 14 s (bands at 49 k-points) to 68 s (bands at 1,715 k-points) on 16 vCPUs, summing to 8.6 min.", "BoltzTraP2, band interpolation and Boltzmann transport, 5 runs (4 atoms, 7 bands): from 4 s (49 irreducible k-points) to 46 s (2,317 irreducible k-points) on 4 vCPUs (AMD EPYC), summing to 67 s.", "BoltzTraP2, band interpolation and Boltzmann transport (4 atoms, 7 bands, 6,860 irreducible k-points): 5.1 min on 32 vCPUs (AMD EPYC).", "Together these used 5.1 vCPU-hours."]}}